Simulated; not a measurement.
{"formula": "Co2Sn3S3", "space_group": "R-3", "property": "band gap under pressure", "method": {"name": "r²SCAN, from cells of slightly less and more volume with the shape and atoms relaxed, at 0 K", "program": "dft", "known_error": "In our tests of r²SCAN on nine mostly stiff crystals without moments, the gap's dE/d ln V was on average 1.0 eV from the measured one and its dE/dP 7 meV per GPa, though a soft crystal's error per GPa can be many times that."}, "notes": ["The slopes leave out spin–orbit coupling, which can change them."], "caution": "Some of these results are doubtful; see the notes after them.", "structure": {"cell": {"a": 11.955, "c": 14.602}, "sites": [["Co", "6c", 0, 0, 0.2379], ["Co", "18f", -0.0003, 0.4944, 0.2372], ["Sn", "18f", 0.0106, 0.1714, 0.3399], ["Sn", "18f", 0.0617, 0.6058, 0.6059], ["S", "18f", 0.0114, 0.1744, 0.834], ["S", "18f", 0.0545, 0.6053, 0.1044]], "relaxed_in": "r²SCAN", "starting_structure": "a calculated one from the Alexandria database"}, "values": {"gap_slope_with_pressure_meV_per_GPa": null, "gap_slope_with_log_volume_eV": null, "least_direct_gap_slope_with_log_volume_eV": -2.19, "hydrostatic_bulk_modulus_GPa": 99.4}, "ground_state": {"method": "r²SCAN", "program": "dft", "energy_above_hull_meV_per_atom": 0, "band_gap_eV": 0.73, "band_gap_with_spin_orbit_eV": 0.73, "magnetic_order": "none"}, "notes_on_the_results": {"notes": ["With 2% less and more volume (steps of 0.02 in ln V), and the shape and atoms relaxed, the pressure changes by +2.08 and −1.89 GPa, which is a bulk modulus of 99.4 GPa. Each 1% of volume changes a by 0.34% and c by 0.31%.", "The r²SCAN gap changes by +22 meV when squeezed and by −34 meV when stretched. Those make no single slope, as the bottom of the conduction bands moves to another k-point when squeezed. The squeezed side alone gives a dE/d ln V of −1.12 eV and the stretched side −1.69, and neither counts as a result.", "The least direct gap changes by +45 meV when squeezed and by −43 meV when stretched, so its dE/d ln V is −2.19 eV and its dE/dP is 22.1 meV per GPa.", "The remaining notes are on the crystal's structure and ground state.", "At its size, the gap in r²SCAN is typically 20 to 40% too narrow, by our tests, and can be under half the real one."]}, "run_times": {"this_property": ["r²SCAN relaxation in a fixed cell, 5 runs (32 atoms, 81 k-points): from 15 s (3 steps) to 43 s (4 steps) on 16 vCPUs, summing to 2.3 min.", "r²SCAN single point with band energies, 3 runs (32 atoms, 54 k-points): from 9 s (bands at 9 k-points) to 32 s (bands at 10 k-points) on 16 vCPUs, summing to 55 s.", "Together these used 51 vCPU-minutes."]}}